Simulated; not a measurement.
{"formula": "ThCo", "space_group": "Cmcm", "property": "surface energy and work function", "of": {"face": "(0 1 0)", "termination": "Th, with Co at 0.46 Å beneath it as cut"}, "method": {"name": "r²SCAN on a slab", "program": "dft", "known_error": "In our r²SCAN tests, work functions were 0.2 eV too low on average and up to 0.7 (37 faces of 16 crystals), and five elements' mean surface energies within 21% of measurement; compounds' are untested."}, "notes": ["The slab has no spin, so any moment that Co would take up at the face is left out.", "The surface stress is rough: in our test on one face of a metal, it went from 0.8 to 1.9 N/m with the mesh and the thickness.", "The cut breaks 27.6 Th–Th (3.78 Å) and 13.8 Th–Co (3.11 Å) bonds per nm², for the two new faces together.", "The slab is bare and stoichiometric. A learned potential (PET-OMat) chose its cut and starting positions, from which r²SCAN relaxed it. A reconstruction may have been missed, and no other thickness was tried.", "The values leave out spin–orbit coupling."], "caution": "The crystal's structure or ground state is in some doubt; see the notes after the results.", "structure": {"cell": {"a": 3.691, "b": 11.252, "c": 3.933}, "sites": [["Th", "4c", 0, 0.1322, 0.25], ["Co", "4c", 0, 0.4088, 0.25]], "relaxed_in": "r²SCAN", "starting_structure": "a measured one from the Crystallography Open Database", "slab": {"atoms": 12, "thickness_A": 16.9, "surface_cell": {"a": 3.69, "b": 3.93, "gamma": 90.0}}}, "values": {"surface_energy_J_per_m2": 0.97, "work_function_eV": 2.69, "tensile_surface_stress_averaged_over_directions_N_per_m": 2.4, "outer_atoms_move_out_from_slab_middle_A": {"Th": -0.01}}, "ground_state": {"method": "r²SCAN", "program": "dft", "energy_above_hull_meV_per_atom": 0, "magnetic_order": "none"}, "notes_on_the_results": {"notes": ["The remaining notes are on the crystal's structure and ground state.", "Only estimates put some other structures of this formula higher, so one may still be lower. They rest partly on a stored DFT result in the DFT code's r²SCAN, and partly on structures that a learned potential relaxed, and DFT didn't."]}, "run_times": {"this_property": ["The learned potential PET-OMat, first guess at the structure, which DFT may not use (4 atoms): 9 s on 4 vCPUs (AMD EPYC).", "The learned potential PET-OMat, screening and relaxations of candidate slabs, 3 runs (at most 112 atoms): from 29 s (1 face) to 70 s (12 faces) on 16 vCPUs (AMD EPYC), summing to 2.4 min.", "r²SCAN relaxation in a fixed cell (12 atoms, 100 k-points, cell with vacuum, 5 steps): 52 s on 4 vCPUs (Intel Xeon).", "r²SCAN single point, 2 runs: 22 s (4 atoms, 2,520 k-points) and 1.9 min (12 atoms, 210 k-points, cell with vacuum) on 4 vCPUs (AMD EPYC).", "r²SCAN relaxation in a fixed cell, 2 runs (16 atoms, cell with vacuum): 27 s (100 k-points, 5 steps) and 35 s (70 k-points, 6 steps) on 16 vCPUs (AMD EPYC).", "r²SCAN single point, 3 runs: from 12 s (4 atoms, 3,825 k-points) to 35 s (16 atoms, 140 k-points, cell with vacuum) on 16 vCPUs (AMD EPYC), summing to 82 s.", "r²SCAN single point (4 atoms, 2,660 k-points): 56 s on 4 vCPUs (AMD EPYC).", "Together these used 93 vCPU-minutes.", "These runs were for 3 cuts of its faces together."]}}